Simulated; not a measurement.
{"formula": "RbPdAlF6", "space_group": "Pnma", "property": "phonon spectrum", "method": {"name": "harmonic phonons by finite displacements in r²SCAN", "program": "The DFT code for the forces and phonopy 4.13 for the interpolation, with our own scripts for the force constants and sums", "known_error": "In our tests of r²SCAN on magnetic insulators, mostly with a U, the highest optical frequency at Γ, without any longitudinal shift, was typically 1% from the measured one and at worst 35% (17 crystals), and the entropy, which lacks the spins' part, up to 22% too low (4)."}, "notes": ["The force constants are from frozen waves at 8 distinct wavevectors, on a superlattice that is at least 14 Å across.", "The LO–TO splitting is from Born charges and ε∞ found by perturbation theory with PBEsol+U, on the crystal as relaxed in PBEsol+U, with a U of 3.5 eV on Pd, so the longitudinal modes and the highest frequency are less sure than the rest.", "The optical frequencies at Γ are without the shift of the longitudinal modes.", "The sums over the modes are given whether or not the crystal survives to each temperature, and leave out anharmonicity, thermal expansion and the spins' part.", "An instability between the calculated wavevectors could be missed, as could a weak one to a uniform strain.", "The Debye temperature is that of a Debye spectrum with the same mean frequency, and can lie far from the usual one, which rests on the sound waves.", "The dispersion's lines are in the reciprocal axes of the conventional cell, and run from Γ up to the wave that doubles the primitive cell. A point with * is interpolated, which is least sure for the lowest branches, and can make a real mode imaginary. At ζ = 0 the longitudinal modes have their shift for that direction. Only the lowest and the highest modes are listed, and … stands for the rest.", "Wavevectors q are in the reciprocal axes of the conventional cell.", "The remaining notes are on the crystal's structure and ground state.", "r²SCAN can choose the wrong magnetic order, or give one to a crystal that really has none."], "caution": "The crystal's structure or ground state is in some doubt; see the notes after the results.", "structure": {"cell": {"a": 7.265, "b": 7.116, "c": 10.059}, "sites": [["Rb", "4c", 0.03, 0.25, 0.369], ["Pd", "4c", 0.2121, 0.25, 0.7354], ["Al", "4a", 0, 0, 0], ["F", "4c", 0.0365, 0.25, 0.0126], ["F", "4c", 0.4509, 0.25, 0.8595], ["F", "8d", 0.1252, 0.5047, 0.8459], ["F", "8d", 0.2126, 0.5346, 0.0893]], "relaxed_in": "r²SCAN", "starting_structure": "a calculated one from the Materials Project"}, "values": {"has_imaginary_modes": false, "highest_frequency_cm-1": 704, "optical_frequencies_at_gamma_cm-1": [23, 28, 38, 43, 52, 54, 58, 60, 61, 65, 72, 74, 75, 75, 81, 90, 90, 94, 99, 99, 102, 102, 106, 116, 116, 117, 130, 133, 134, 134, 138, 138, 145, 149, 151, 159, 166, 172, 182, 190, 200, 201, 210, 211, 220, 227, 231, 236, 251, 255, 255, 264, 271, 273, 280, 293, 299, 308, 311, 311, 322, 326, 330, 331, 334, 339, 341, 352, 354, 364, 370, 370, 371, 387, 389, 392, 394, 399, 402, 408, 409, 409, 416, 421, 422, 426, 445, 453, 482, 547, 553, 577, 578, 583, 583, 591, 596, 597, 598, 634, 643, 647, 660, 660, 674], "highest_longitudinal_frequency_at_gamma_cm-1": 704, "frequencies_at_zone_boundary_cm-1": {"q = (0, 0, 1/2)": [24, 24, 35, 35, 43, 43, 51, 51, 55, 55, 64, 64, 65, 65, 70, 70, 78, 78, 89, 89, 90, 90, 98, 98, 114, 114, 116, 116, 127, 127, 130, 130, 135, 135, 141, 141, 142, 142, 174, 174, 178, 178, 192, 192, 211, 211, 218, 218, 226, 226, 238, 238, 264, 264, 267, 267, 276, 276, 293, 293, 312, 312, 323, 323, 328, 328, 328, 328, 345, 345, 357, 357, 369, 369, 370, 370, 390, 390, 392, 392, 398, 398, 408, 408, 415, 415, 423, 423, 449, 449, 451, 451, 550, 550, 578, 578, 593, 593, 597, 597, 611, 611, 645, 645, 660, 660, 675, 675], "q = (1/2, 0, 0)": [29, 29, 42, 42, 42, 42, 54, 54, 62, 62, 64, 64, 70, 70, 75, 75, 85, 85, 86, 86, 91, 91, 92, 92, 109, 109, 114, 114, 116, 116, 124, 124, 133, 133, 142, 142, 155, 155, 167, 167, 172, 172, 189, 189, 209, 209, 217, 217, 229, 229, 238, 238, 264, 264, 271, 271, 293, 293, 302, 302, 309, 309, 312, 312, 318, 318, 322, 322, 328, 328, 356, 356, 360, 360, 370, 370, 392, 392, 393, 393, 404, 404, 415, 415, 429, 429, 432, 432, 449, 449, 452, 452, 549, 549, 579, 579, 592, 592, 597, 597, 623, 623, 645, 645, 645, 645, 660, 660], "q = (1/2, 0, 1/2)": [29, 29, 43, 43, 43, 43, 49, 49, 59, 59, 64, 64, 71, 71, 75, 75, 83, 83, 89, 89, 99, 99, 100, 100, 101, 101, 105, 105, 117, 117, 126, 126, 129, 129, 157, 157, 159, 159, 161, 161, 167, 167, 191, 191, 209, 209, 216, 216, 229, 229, 243, 243, 255, 255, 269, 269, 296, 296, 303, 303, 306, 306, 313, 313, 321, 321, 325, 325, 328, 328, 355, 355, 360, 360, 367, 367, 394, 394, 395, 395, 405, 405, 414, 414, 418, 418, 433, 433, 450, 450, 470, 470, 550, 550, 578, 578, 584, 584, 592, 592, 597, 597, 645, 645, 660, 660, 670, 670], "q = (1/2, 1/2, 0)": [30, 30, 30, 30, 49, 49, 49, 49, 59, 59, 59, 59, 63, 63, 63, 63, 91, 91, 91, 91, 103, 103, 103, 103, 121, 121, 121, 121, 128, 128, 128, 128, 136, 136, 136, 136, 146, 146, 146, 146, 184, 184, 184, 184, 214, 214, 214, 214, 251, 251, 251, 251, 267, 267, 267, 267, 296, 296, 296, 296, 307, 307, 307, 307, 325, 325, 325, 325, 334, 334, 334, 334, 375, 375, 375, 375, 405, 405, 405, 405, 414, 414, 414, 414, 438, 438, 438, 438, 467, 467, 467, 467, 500, 500, 500, 500, 592, 592, 592, 592, 621, 621, 621, 621, 686, 686, 686, 686], "q = (0, 1/2, 0)": [41, 41, 45, 45, 52, 52, 56, 56, 63, 63, 63, 63, 63, 63, 73, 73, 75, 75, 80, 80, 86, 86, 99, 99, 105, 105, 118, 118, 124, 124, 132, 132, 138, 138, 149, 149, 152, 152, 170, 170, 183, 183, 189, 189, 204, 204, 211, 211, 240, 240, 253, 253, 263, 263, 270, 270, 290, 290, 298, 298, 311, 311, 320, 320, 323, 323, 326, 326, 338, 338, 349, 349, 373, 373, 382, 382, 392, 392, 403, 403, 406, 406, 413, 413, 414, 414, 454, 454, 461, 461, 475, 475, 492, 492, 511, 511, 582, 582, 585, 585, 615, 615, 635, 635, 683, 683, 698, 698], "q = (1/2, 1/2, 1/2)": [41, 41, 41, 41, 48, 48, 48, 48, 56, 56, 56, 56, 69, 69, 69, 69, 84, 84, 84, 84, 105, 105, 105, 105, 114, 114, 114, 114, 126, 126, 126, 126, 139, 139, 139, 139, 149, 149, 149, 149, 187, 187, 187, 187, 211, 211, 211, 211, 246, 246, 246, 246, 271, 271, 271, 271, 297, 297, 297, 297, 306, 306, 306, 306, 324, 324, 324, 324, 334, 334, 334, 334, 376, 376, 376, 376, 406, 406, 406, 406, 414, 414, 414, 414, 437, 437, 437, 437, 468, 468, 468, 468, 502, 502, 502, 502, 584, 584, 584, 584, 628, 628, 628, 628, 685, 685, 685, 685], "q = (0, 1/2, 1/2)": [42, 42, 46, 46, 50, 50, 52, 52, 58, 58, 59, 59, 62, 62, 71, 71, 81, 81, 92, 92, 93, 93, 99, 99, 104, 104, 113, 113, 117, 117, 135, 135, 135, 135, 148, 148, 156, 156, 170, 170, 178, 178, 186, 186, 209, 209, 216, 216, 244, 244, 253, 253, 259, 259, 271, 271, 284, 284, 299, 299, 301, 301, 322, 322, 326, 326, 326, 326, 340, 340, 348, 348, 376, 376, 382, 382, 392, 392, 403, 403, 405, 405, 411, 411, 421, 421, 450, 450, 462, 462, 472, 472, 496, 496, 504, 504, 588, 588, 589, 589, 615, 615, 632, 632, 689, 689, 690, 690]}, "dispersion_cm-1": {"(ζ, 0, 0)": {"ζ = 0": [0, 0, 0, 23, 28, 38, 43, 52, 53, 60, 61, 65, 70, 72, 74, 75, 77, "…", 647, 652, 660, 660, 676], "ζ = 1/4*": [23, 25, 26, 33, 35, 45, 45, 50, 58, 58, 61, 66, 70, 72, 73, "…", 646, 650, 659, 660, 660], "ζ = 1/2": [29, 29, 42, 42, 42, 42, 54, 54, 62, 62, 64, 64, 70, 70, 75, 75, 85, 85, 86, 86, 91, 91, 92, 92, 109, 109, 114, 114, 115, 115, "…", 597, 597, 623, 623, 645, 645, 645, 645, 660, 660]}, "(0, ζ, 0)": {"ζ = 0": [0, 0, 0, 23, 28, 38, 52, 53, 58, 60, 61, 65, 68, 72, 74, 75, 75, "…", 643, 647, 660, 674, 704], "ζ = 1/4*": [28, 32, 34, 38, 41, 49, 53, 53, 60, 61, 62, 64, 68, 70, 71, "…", 661, 668, 673, 675, 704], "ζ = 1/2": [41, 41, 45, 45, 53, 53, 56, 56, 63, 63, 63, 63, 63, 63, 73, 73, 75, 75, 80, 80, 87, 87, 99, 99, 105, 105, 118, 118, 124, 124, "…", 585, 585, 615, 615, 635, 635, 683, 683, 698, 698]}, "(0, 0, ζ)": {"ζ = 0": [0, 0, 0, 23, 28, 38, 43, 52, 53, 58, 61, 62, 65, 74, 75, 75, 80, "…", 647, 660, 660, 674, 675], "ζ = 1/4*": [19, 22, 23, 31, 33, 40, 49, 50, 54, 55, 60, 60, 66, 70, 75, "…", 646, 660, 660, 675, 675], "ζ = 1/2": [24, 24, 35, 35, 43, 43, 51, 51, 55, 55, 64, 64, 65, 65, 70, 70, 78, 78, 89, 89, 90, 90, 98, 98, 114, 114, 116, 116, 127, 127, "…", 597, 597, 611, 611, 645, 645, 660, 660, 675, 675]}}, "density_of_states": {"bin_width_cm-1": 40, "percent_of_modes": [3, 13, 10, 9, 5, 5, 6, 7, 8, 6, 8, 4, 1, 2, 5, 2, 3, 1]}, "mean_frequency_cm-1": 281, "mean_frequency_by_element_cm-1": {"Rb": 61, "Pd": 161, "Al": 464, "F": 308}, "debye_temperature_of_the_mean_frequency_K": 540, "widest_gap_cm-1": 8, "branch_groups": [{"branches": 92, "range_cm-1": [0, 482], "kinetic_energy_percent": {"F": 68, "Pd": 13, "Rb": 13}}, {"branches": 16, "range_cm-1": [490, 704], "kinetic_energy_percent": {"F": 59, "Al": 41}}], "zero_point_energy_meV_per_atom": 52.3, "vibrational_free_energy_meV_per_atom": {"50 K": 52, "100 K": 48, "200 K": 34, "298 K": 10, "600 K": -100, "1000 K": -304}, "vibrational_entropy_J_per_K_mol_atoms": {"50 K": 3.6, "100 K": 9.2, "200 K": 19.0, "298 K": 26.7, "600 K": 42.4, "1000 K": 54.7}, "isochoric_heat_capacity_J_per_K_mol_atoms": {"50 K": 5.7, "100 K": 10.8, "200 K": 17.5, "298 K": 20.7, "600 K": 23.7, "1000 K": 24.5}, "isochoric_specific_heat_at_298_K_J_per_g_K": 0.56, "mean_on_site_force_constant_N_per_m": {"Rb": 23, "Pd": 227, "Al": 395, "F": 136}, "rms_displacement_along_one_axis_at_298_K_Å": {"Rb": 0.183, "Pd": 0.089, "Al": 0.086, "F": 0.134}, "rms_displacement_along_one_axis_at_0_K_Å": {"Rb": 0.061, "Pd": 0.038, "Al": 0.045, "F": 0.067}, "rms_displacement_by_axis_at_298_K_Å": {"Rb": {"a": 0.171, "b": 0.224, "c": 0.145}, "Pd": {"a": 0.091, "b": 0.089, "c": 0.089}, "Al": {"a": 0.1, "b": 0.07, "c": 0.085}, "F": {"a": 0.136, "b": 0.135, "c": 0.13}}}, "ground_state": {"method": "r²SCAN", "program": "dft", "energy_above_hull_meV_per_atom": 0, "magnetic_order": "antiferromagnetic"}, "notes_on_the_results": {"notes": ["The zone's boundary is listed only where a wave doubles the cell. The softest mode there has 85% of its kinetic energy on Rb and 14% on F, and moves the atoms mostly along b. Rb moves furthest.", "The forces are those of its calculated antiferromagnetic order at 0 K.", "The remaining notes are on the crystal's structure and ground state.", "Without a U, the gap in r²SCAN of a compound with moments on an open d shell can be several times too narrow."]}, "run_times": {"this_property": ["r²SCAN single point, 140 runs (spin-polarised): from 44 s (36 atoms, 64 k-points) to 2.3 min (72 atoms, 32 k-points) on 16 vCPUs (AMD EPYC), summing to 3.8 h.", "PBEsol+U single point (36 atoms, 24 k-points, spin-polarised): 37 s on 4 vCPUs (AMD EPYC).", "PBEsol+U single point (36 atoms, 72 k-points, spin-polarised): 25 s on 16 vCPUs (AMD EPYC).", "PBEsol+U relaxation (36 atoms, 24 k-points, spin-polarised, 5 steps): 23 s on 16 vCPUs (AMD EPYC).", "PBEsol+U single point with band energies, 2 runs (36 atoms, 72 k-points, spin-polarised): 58 s (bands at 34 k-points) and 66 s (bands at 43 k-points) on 16 vCPUs (AMD EPYC).", "PBEsol+U DFPT permittivity and Born charges with their ground state (36 atoms, 36 k-points, further k-points of its own for the field's response, spin-polarised): 86 s on 16 vCPUs (AMD EPYC).", "phonopy, phonon spectrum and thermal properties from given force constants (36 atoms): 8 s on 4 vCPUs (AMD EPYC).", "phonopy, phonon density of states from given force constants (36 atoms): 3 s on 4 vCPUs (AMD EPYC).", "phonopy, phonon dispersion from given force constants (36 atoms): 2 s on 4 vCPUs (AMD EPYC).", "Together these used 62 vCPU-hours."]}}